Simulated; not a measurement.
{"formula": "LuRh4B4", "space_group": "P4_2/nmc", "property": "Bader charges", "method": {"name": "r²SCAN, with Bader's analysis of the density", "program": "our DFT code", "known_error": "In our tests on over 100 crystals, our DFT code's and VASP's mean charges of an element differed by 0.01 e in the median, and by about 0.3 e at most, in perchlorates, where our DFT code's match a calculation with all the electrons."}, "notes": ["A Bader charge is not an oxidation state: in a salt it's usually smaller, and in an alloy it also counts how the atoms share the space.", "Our own script averages the atoms' charges, and gives any maximum of the density on a bond between two like atoms of a non-metal or metalloid to those atoms.", "Electrons between the atoms, as in an electride, count as an atom's unless the density has a maximum there."], "values": {"mean_charges_e": {"Lu": 1.84, "Rh": -0.36, "B": -0.1}, "mean_basin_volumes_Å3": {"Lu": 13.0, "Rh": 14.8, "B": 7.7}}, "structure": {"origin_choice": 2, "cell": {"a": 5.289, "c": 7.372}, "sites": [["Lu", "2a", 0.75, 0.25, 0.75], ["Rh", "8g", 0.25, 0.5014, 0.6031], ["B", "8g", 0.25, 0.0799, 0.898]], "relaxed_in": "r²SCAN", "starting_structure": "a calculated one from the Materials Project"}, "ground_state": {"method": "r²SCAN", "program": "our DFT code", "energy_above_hull_meV_per_atom": 21, "magnetic_order": "none"}, "run_times": {"this_property": ["Our DFT code, r²SCAN single point with Bader charges (18 atoms, 490 k-points): 23 s on 16 vCPUs (AMD EPYC)."]}}